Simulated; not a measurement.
{"formula": "La6BiSb3As2", "space_group": "C2/m", "property": "relaxed structure and formation energy", "method": {"name": "r²SCAN+rVV10", "program": "dft"}, "notes": ["A learned potential took the relaxation's first steps, and DFT finished it. No distortion of lower symmetry was looked for, except any that an order of spins or orbitals brings, so the crystal may be unstable against one.", "The values with spin–orbit coupling rest on a further run, with no atom moved. All the others leave it out.", "The hull is built from a list of measured and predicted phases of these elements, in the same method. Most of those were relaxed by a learned potential and then loosely by DFT, which in a few left the potential's cell as it was.", "Without spin–orbit coupling, which lowers free atoms of Tl, Pb, Bi and Po, the cohesive energy is too high.", "The states at the Fermi level are averaged over about 0.1 eV.", "A label such as La1 counts that element's sites, in the structure's order.", "Our list of phases has no other structure of this formula, so none was compared."], "values": {"formation_energy_eV_per_atom": -1.565, "energy_above_hull_meV_per_atom": 23, "cohesive_energy_eV_per_atom": 5.1, "band_gap_eV": 0.0, "states_at_fermi_level_per_eV_per_atom": 0.07, "unenhanced_sommerfeld_coefficient_mJ_per_K2_per_mol_of_atoms": 0.16, "density_g_per_cm3": 6.49, "volume_Å3_per_atom": 33.22, "magnetic_order": "none", "formation_energy_with_spin_orbit_eV_per_atom": -1.569, "band_gap_with_spin_orbit_eV": 0.0, "states_at_fermi_level_with_spin_orbit_per_eV_per_atom": 0.1, "dimensions_of_bonding": 3, "is_polar": false, "nearest_neighbours_Å": {"La–As": 3.11, "La–Sb": 3.19, "La–Bi": 3.24}, "neighbours": {"La1": "2 As at 3.16 Å, 3 Sb (1 at 3.20 and 2 at 3.29 Å) and 1 Bi at 3.27 Å", "La2": "3 As (1 at 3.11 and 2 at 3.14 Å) and 3 Sb (2 at 3.28 and 1 at 3.29 Å)", "La3": "1 As at 3.14 Å, 3 Sb (2 at 3.19 and 1 at 3.27 Å) and 2 Bi at 3.24 Å", "Bi": "6 La (4 at 3.24 and 2 at 3.27 Å) [octahedron]", "Sb1": "6 La (4 at 3.19 and 2 at 3.29 Å) [octahedron]", "Sb2": "6 La at 3.20 to 3.29 Å [octahedron]", "As": "6 La (1 at 3.11, 3 at 3.14 and 2 at 3.16 Å) [AsLa₆ octahedron]"}, "lowest_mixture_of_other_formulas": [{"formula": "LaSb", "space_group": "Fm-3m", "share_of_atoms": 0.5, "formation_energy_eV_per_atom": -1.52, "structure_is_from": "the Materials Project"}, {"formula": "LaAs", "space_group": "Fm-3m", "share_of_atoms": 0.333, "formation_energy_eV_per_atom": -1.834, "structure_is_from": "the Materials Project"}, {"formula": "LaBi", "space_group": "Fm-3m", "share_of_atoms": 0.167, "formation_energy_eV_per_atom": -1.305, "structure_is_from": "the Materials Project"}], "energy_above_that_mixture_meV_per_atom": 23}, "structure": {"cell": {"a": 19.809, "b": 4.539, "c": 9.113, "beta": 103.31}, "sites": [["La", "4i", 0.1694, 0, 0.0952], ["La", "4i", 0.1704, 0, 0.5755], ["La", "4i", 0.4949, 0, 0.7438], ["Bi", "2a", 0, 0, 0], ["Sb", "2c", 0, 0, 0.5], ["Sb", "4i", 0.3354, 0, 0.1682], ["As", "4i", 0.3318, 0, 0.6643]], "relaxed_in": "r²SCAN+rVV10", "before_relaxation": {"source": "a calculated one from the Alexandria database", "space_group": "C2/m", "cell": {"a": 19.85, "b": 4.55, "c": 9.131, "beta": 103.29}, "sites": [["La", "4i", 0.1699, 0, 0.0956], ["La", "4i", 0.1706, 0, 0.5751], ["La", "4i", 0.4945, 0, 0.743], ["Bi", "2a", 0, 0, 0], ["Sb", "2c", 0, 0, 0.5], ["Sb", "4i", 0.3358, 0, 0.1685], ["As", "4i", 0.3317, 0, 0.6646]]}}, "notes_on_the_results": {"notes": ["Through its 2 As, La1 shares an edge with 1 La, and corners with 8 La (La–As–La 91 to 179°). Through its 3 As, La2 shares edges with 3 La, and corners with 9 La (La–As–La 91 to 179°). Through its 1 As, La3 shares corners with 5 La (La–As–La 91 to 178°). That count leaves out Bi and Sb.", "The formation energy is relative to double hcp La, rhombohedral Bi, rhombohedral Sb and grey As.", "No lower state came from starting with parallel spins.", "It has no gap, as the valence and conduction bands overlap, by at least 0.26 eV.", "With spin–orbit coupling it has no gap, as the valence and conduction bands overlap by at least 0.35 eV. Without it there is none, as they overlap by at least 0.26 eV. The two overlaps come from different k-points, so a change in them needn't all be the coupling's."], "on_the_method": {"known_error": "On compounds with a large volume per atom in our tests, it missed measured formation enthalpies by 0.06 eV per atom and volumes by 1.7% on average. Its competing phases and elements may have used any of our builds. Put on one zero, their energies agreed within 0.13 meV per atom in nine of ten, but about one magnetic run in fifty ended in another state."}}, "run_times": {"relaxation_and_ground_state": ["The learned potential PET-MAD, first guess at the structure, which DFT may not use (12 atoms): 11 s on 4 vCPUs (AMD EPYC).", "r²SCAN+rVV10 single point (12 atoms, 24 k-points, spin-polarised): 24 s on 4 vCPUs (AMD EPYC).", "r²SCAN+rVV10 single point, 4 runs (12 atoms): from 7 s (96 k-points, light settings) to 18 s (240 k-points) on 16 vCPUs (AMD EPYC), summing to 55 s.", "r²SCAN+rVV10 relaxation (12 atoms, 96 k-points, 6 steps): 28 s on 16 vCPUs (AMD EPYC).", "r²SCAN+rVV10 single point with band energies, 2 runs (12 atoms, 135 k-points): 15 s (bands at 28 k-points) and 27 s (bands at 196 k-points) on 16 vCPUs (AMD EPYC).", "r²SCAN+rVV10 single point with density of states (12 atoms, 80 k-points, 640-point k-mesh for the density of states): 26 s on 16 vCPUs (AMD EPYC).", "r²SCAN+rVV10+SOC single point with density of states (12 atoms, 80 k-points, 640-point k-mesh for the density of states): 2.0 min on 16 vCPUs (AMD EPYC).", "r²SCAN+rVV10+SOC single point with band energies (12 atoms, 80 k-points, bands at 11 k-points): 42 s on 16 vCPUs (AMD EPYC).", "Together these used 86 vCPU-minutes."]}}